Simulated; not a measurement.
{"formula": "Mn2RhIr6", "space_group": "C2/m", "property": "altermagnetism and spin splitting", "method": {"name": "r²SCAN", "program": "dft", "known_error": "Its classing of a given order agreed with a second analysis for all 137 antiferromagnets in our tests, so it is as sure as the calculated order and structure."}, "notes": ["In the calculated order, spins are opposed in all of the Mn–Mn pairs at 2.77 Å and in none at 3.78 Å. The real crystal's pattern can be another.", "The values leave out spin–orbit coupling.", "The remaining notes are on the crystal's structure and ground state.", "r²SCAN can give a metal moments that are too large, or that the real one lacks, and can choose the wrong order."], "structure": {"cell": {"a": 11.518, "b": 3.802, "c": 6.067, "beta": 108.76}, "sites": [["Mn", "4i", 0.4446, 0, 0.6712], ["Rh", "2a", 0, 0, 0], ["Ir", "4i", 0.1097, 0, 0.6592], ["Ir", "4i", 0.2229, 0, 0.3295], ["Ir", "4i", 0.3319, 0, 0.003]], "relaxed_in": "r²SCAN", "starting_structure": "a calculated one from the Alexandria database"}, "values": {"is_altermagnet": false, "largest_spin_moment_within_a_sphere_μB": 3.54}, "ground_state": {"method": "r²SCAN", "program": "dft", "energy_above_hull_meV_per_atom": 27, "magnetic_order": "antiferromagnetic"}, "notes_on_the_results": {"notes": ["It isn't an altermagnet, since a translation takes one spin's atoms to the other's, which makes the two spins' bands the same at every k-point. None of the orders that were searched is one."]}}